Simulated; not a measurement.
{"formula": "Ca2Ag4Zn3Al", "space_group": "P-4m2", "property": "electric field gradients and quadrupole couplings", "method": {"name": "r²SCAN", "program": "dft", "known_error": "In our tests on 74 crystals, 83 quadrupole couplings of various elements lay typically 10% from the measured ones, and within 25% four times in five, though small ones can be far off."}, "notes": ["The gradients are for atoms at rest. Vzz is the tensor's principal value of largest size. A coupling is the size of eQVzz/h, for the isotope's tabulated quadrupole moment Q (Stone, IAEA, INDC(NDS)-0833, 2021). A site's number counts its element's sites in the structure's order."], "caution": "Some of these results are doubtful; see the notes after them.", "structure": {"cell": {"a": 4.219, "c": 11.376}, "sites": [["Ca", "2g", 0, 0.5, 0.2514], ["Ag", "1a", 0, 0, 0], ["Ag", "1b", 0.5, 0.5, 0], ["Ag", "2g", 0, 0.5, 0.639], ["Zn", "1c", 0.5, 0.5, 0.5], ["Zn", "2g", 0, 0.5, 0.8632], ["Al", "1d", 0, 0, 0.5]], "relaxed_in": "r²SCAN", "starting_structure": "a calculated one from the Alexandria database"}, "values": {"sites": {"Ca": {"Vzz_1e21_V_per_m2": 1.07, "asymmetry": 0.04, "isotope": "43Ca", "quadrupole_coupling_size_MHz": 1.06, "highest_NQR_line_MHz": 0.226}, "Ag1": {"Vzz_1e21_V_per_m2": 1.76, "asymmetry": 0.0}, "Ag2": {"Vzz_1e21_V_per_m2": 1.89, "asymmetry": 0.0}, "Ag3": {"Vzz_1e21_V_per_m2": -3.44, "asymmetry": 0.71}, "Zn1": {"Vzz_1e21_V_per_m2": -0.92, "asymmetry": 0.0, "isotope": "67Zn", "quadrupole_coupling_size_MHz": 2.72, "highest_NQR_line_MHz": 0.817}, "Zn2": {"Vzz_1e21_V_per_m2": -3.33, "asymmetry": 0.0, "isotope": "67Zn", "quadrupole_coupling_size_MHz": 9.83, "highest_NQR_line_MHz": 2.95}, "Al": {"Vzz_1e21_V_per_m2": -1.55, "asymmetry": 0.0, "Vzz_axis": "along c", "isotope": "27Al", "quadrupole_coupling_size_MHz": 5.51, "highest_NQR_line_MHz": 1.65}}}, "ground_state": {"method": "r²SCAN", "program": "dft", "energy_above_hull_meV_per_atom": 55, "magnetic_order": "none"}, "notes_on_the_results": {"notes": ["At Al, a coarser mesh of k-points changes the gradient by 5%.", "By Löwdin's projections, Al's p orbital along the axis of Vzz holds 1.03 electrons, and the two across it 0.93 each on average. These counts move charge from anions to cations, so they compare only between sites with like neighbours, and to about 0.03 electron. In our tests an imbalance of under 0.2 electron followed the gradient poorly.", "At Ca, Ag1, Ag2, Ag3, Zn1 and Zn2, a coarser mesh of k-points may change the gradient by up to a quarter, or by 0.04 × 10²¹ V/m² where it is small."]}, "run_times": {"this_property": ["r²SCAN single point with electric field gradients, 2 runs (10 atoms): 20 s (968 k-points) and 27 s (1,960 k-points) on 16 vCPUs (AMD EPYC).", "r²SCAN single point (10 atoms, 432 k-points): 31 s on 4 vCPUs (AMD EPYC).", "Together these used 15 vCPU-minutes."]}}